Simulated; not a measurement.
{"formula": "ZnSnO3", "space_group": "R-3", "property": "doping limits", "method": {"name": "r²SCAN supercells of the charged native defects, at one k-point, corrected for their size, and set against HSE06's band edges", "program": "VASP 6.6.1, with our DFT code for the band edges and the permittivity, and pydefect 0.10.1 for the correction", "known_error": "Where two crystals' limits differed by 0.75 eV or more, the one with the lower value had reached the higher measured carrier density in 26 of 26 p-type pairs, mostly against three oxides, and 36 of 47 n-type ones, and in wide gaps the limits can be too hopeful by 0.7 eV or more."}, "notes": ["The limits are from vacancies of Zn, Sn and O; interstitial Zn, Sn and O; the antisites O on Zn, O on Sn, Zn on O, Sn on O, Sn on Zn and Zn on Sn. Net charges are in brackets, with any spin. With its electrons paired, each is taken at its usual charges, or, if it has none, at growing charges of both signs, up to one that is too great for it, and beyond 4 only as far as its ions' full charges lead. Unpaired electrons are tried where one of those states has a level for them. A listed state needn't be the defect's stable one anywhere in the gap, and at a high charge may include carriers that the host traps beside it. The supercell has 80 atoms, and its images lie 10.6 Å apart. There, at one mean-value k-point, away from Γ, VASP relaxed 76 defect structures with PBEsol, and then, with r²SCAN, each defect's best at each charge that it held. A relaxation stops, often at its first step in the second functional, once it is predicted to gain under 4 meV more in the first or 8 meV in the second, and that gain is counted. One that runs out of steps may have up to 50 meV left. The size correction (after Kumagai and Oba) uses a static permittivity of 11.8 to 17.7 by axis.", "A limit is the Fermi level at which the first of these native defects costs nothing, and says nothing of whether a dopant dissolves or is shallow.", "The remaining notes are on the crystal's structure and ground state.", "A real form can lie above another if it is made at high pressure or temperature. DFT can also misrank two forms, as r²SCAN puts rutile above anatase, and hcp Co above bcc.", "The gap of an oxide of Zn, Cd, In or tetravalent Sn in r²SCAN is often half the real one."], "caution": "Some of these results are doubtful; see the notes after them.", "structure": {"cell": {"a": 5.3, "c": 14.058}, "sites": [["Zn", "6c", 0, 0, 0.1351], ["Sn", "6c", 0, 0, 0.3503], ["O", "18f", 0.0074, 0.3061, 0.2519]], "relaxed_in": "r²SCAN", "starting_structure": "a calculated one from the Materials Project"}, "values": {"host_band_gap_eV": 3.35, "p_type_limit_above_valence_band_eV": 2.01, "n_type_limit_below_conduction_band_eV": -0.65, "growth_for_these_limits": "the best for each doping"}, "ground_state": {"method": "r²SCAN", "program": "our DFT code", "energy_above_hull_meV_per_atom": 55, "magnetic_order": "none"}, "notes_on_the_results": {"notes": ["Aligned by the mean electrostatic potential, HSE06's valence-band top lies 0.91 eV below r²SCAN's, and its conduction-band bottom 0.24 eV above r²SCAN's, whose gap is 2.21 eV with the supercell's settings. These values leave out spin–orbit coupling, which hardly changes the ground state's gap. The chemical potentials are bounded by the crystal's competing phases, calculated in our DFT code with r²SCAN at 0 K, and by O₂ at 1000 K and 1 bar, with free energies from CODATA and the NIST-JANAF tables. Any lower form of its own formula is ignored. These energies put the crystal 55 meV per atom above its competing phases of other formulas, so it is taken as level with them, which narrows the chemical potentials' range or fixes them. No growth is in equilibrium with so unstable a crystal. Its own atoms' chemical potentials are on average 0.06 eV higher than those that are used, and one element's may be many times that, which could shift a limit either way.", "p-type limit: 2.01 eV, counted from the valence-band top into the gap. With the Fermi level there, Sn on Zn (2+) costs nothing. This is with chemical potentials, counted from the elements at 0 K, of −2.17 eV for Zn, −3.41 eV for Sn and −1.10 eV for O, in equilibrium with O₂ gas at 1000 K and 1 bar, solid SnO₂ from the Materials Project and solid ZnO from the Materials Project.", "In that growth, with the Fermi level at the valence-band top, the formation energies, in the order in which the donors would pin it, are −4.03 eV for Sn on Zn (2+), −2.43 eV for interstitial Zn (2+), −4.16 eV for interstitial Sn (4+), −1.98 eV for the O vacancy (2+), −3.35 eV for Zn on O (4+), −3.66 eV for Sn on O (6+), −2.39 eV for Sn on O (5+, spin 1/2), −1.09 eV for Zn on O (3+, spin 1/2), −1.18 eV for Sn on O (4+), 0.55 eV for Zn on O (2+), 1.35 eV for Sn on O (3+, spin 1/2), 0.52 eV for the O vacancy (+, spin 1/2), 3.97 eV for Sn on O (2+), 4.26 eV for O on Zn (2+), 7.28 eV for O on Sn (2+, spin 2), 4.85 eV for O on Zn (+, spin 1/2) and 6.72 eV for O on Sn (+, spin 1/2). Where a defect costs more at a greater charge, by these energies it never takes that charge with the Fermi level in the gap. Sn on Zn (2+) has 6 O at 2.03 to 2.14 Å, where Zn had 6 O at 2.03 to 2.29 Å.", "n-type limit: −0.65 eV, counted from the conduction-band bottom into the gap, and so inside the band. Only with the Fermi level there would Zn on Sn (2−) cost nothing. This is with chemical potentials, counted from the elements at 0 K, of −0.47 eV for Zn, 0.00 eV for Sn and −2.80 eV for O, in equilibrium with elemental Sn, solid SnO₂ from the Materials Project and solid ZnO from the Materials Project.", "In that growth, with the Fermi level at the conduction-band bottom, the formation energies, in the order in which the acceptors would pin it, are 1.31 eV for Zn on Sn (2−), 2.41 eV for the Zn vacancy (2−), 5.68 eV for the Sn vacancy (4−), 11.88 eV for O on Sn (6−), 4.17 eV for interstitial O (2−), 6.36 eV for the Sn vacancy (3−, spin 1/2), 11.35 eV for O on Sn (5−, spin 1/2), 10.34 eV for O on Sn (4−), 2.88 eV for Zn on Sn (−, spin 1/2), 9.77 eV for O on Sn (3−, spin 1/2), 7.20 eV for O on Zn (2−), 7.96 eV for Sn on O (2−), 4.94 eV for interstitial O (−, spin 1/2), 10.32 eV for O on Sn (2−), 5.29 eV for the Zn vacancy (−, spin 1/2), 8.26 eV for O on Zn (−, spin 1/2) and 11.27 eV for O on Sn (−, spin 1/2). Where a defect costs more at a greater charge, by these energies it never takes that charge with the Fermi level in the gap. Zn on Sn (2−) has 6 O at 2.02 to 2.26 Å, where Sn had 6 O at 2.04 to 2.12 Å.", "HSE06 often falls short in a gap this wide. DD-RSH-CAM, a hybrid whose exact exchange follows the crystal's screening in r²SCAN, puts the band edges 4.6 eV apart, by our DFT code and without spin–orbit coupling. In oxides that is often 0.5 eV or more too wide. With its edges in place of HSE06's, the same defects would give a p-type limit of 3.07 eV and an n-type limit of −0.43 eV. In our tests on four oxides and nitrides, published n-type limits lay within about 0.2 eV of DD-RSH-CAM's, and three p-type ones between the two hybrids'.", "O on Zn (4+), O on Zn (3+), O on Sn (4+) and O on Sn (3+) are left out, since each doesn't hold that charge here, and takes electrons from the valence band or from distant atoms. Interstitial Sn (2+), O on Zn (4−), O on Zn (3−), Zn on O (2−), Zn on O (−), Sn on O (4−), Sn on O (−) and Sn on O (3−) are left out, since each doesn't hold that charge here, and gives electrons to the conduction band or to distant atoms. Whether a defect holds a charge was tested only in PBEsol or r²SCAN, so a state that is left out might be held with the Fermi level between r²SCAN's band edge and HSE06's. The n-type limit lies beyond r²SCAN's own band edge, so such a state could pin the Fermi level sooner. A hole or an electron in a wide orbital that is made of a band's own states is taken to move with that band's edge from r²SCAN to HSE06. The formation energies above include that change, which is 1.83 eV for O on Sn (2+, spin 2) and 0.91 eV for the Zn vacancy (−, spin 1/2).", "The remaining notes are on the crystal's structure and ground state.", "Another structure of this formula, one from the Materials Project in space group R3c, lies 23 meV per atom below the crystal."]}, "run_times": {"this_property": ["Our DFT code, r²SCAN single point (10 atoms, 98 k-points): 5 s on 4 vCPUs (AMD EPYC).", "Our DFT code, HSE06 single point with band energies (10 atoms, 98 k-points, bands at 1 k-point): 27 s on 16 vCPUs (AMD EPYC).", "Our DFT code, r²SCAN single point with band energies (10 atoms, 196 k-points, bands at 4 k-points): 8 s on 4 vCPUs (AMD EPYC).", "Our DFT code, r²SCAN DFPT Γ-point phonons, permittivity and Born charges with their ground state (10 atoms, 5×5×5 k-mesh, further k-points of its own for the field's response): 19 s on 16 vCPUs (AMD EPYC).", "pydefect, finite-size charge corrections, 114 runs: 2 to 4 s each on 4 vCPUs, summing to 4.4 min.", "Our DFT code, r²SCAN DFPT permittivity and Born charges with their ground state (10 atoms, 5×5×5 k-mesh, further k-points of its own for the field's response): 15 s on 16 vCPUs (AMD EPYC).", "Our DFT code, RPA@r²SCAN dielectric matrix at one q-point with its ground state (10 atoms, 4 k-points, 1,023 empty bands, 150 eV screening cutoff): 9 s on 16 vCPUs (AMD EPYC).", "Our DFT code, DD-RSH-CAM single point (10 atoms, 98 k-points): 36 s on 16 vCPUs (AMD EPYC).", "Our DFT code, DD-RSH-CAM's screened stand-in single point with band energies (10 atoms, 98 k-points, bands at 1 k-point): 33 s on 16 vCPUs (AMD EPYC).", "Its runs, timed or not, include those on the perfect crystal, and any on an element, but not those behind its hull of competing phases."]}}